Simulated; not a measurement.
{"formula": "BaMnB2O5", "space_group": "P2_1/c", "property": "orbital make-up of the electronic states", "method": {"name": "r²SCAN+U (U = 1.7 eV on Mn), with Löwdin's projections of the states", "program": "our DFT code", "known_error": "In our tests on eleven compounds of Cr to Ni, VASP's U, which acts on other orbitals than our DFT code's, gave the d states 1 to 9 points more of the valence edge, in one made the lowest empty state another band's, and moved the d states' centre up by up to 0.4 eV and the anion's p down by up to 0.6 in the five where those were compared, while another choice of orbitals often changes a share by 10 to 60% of itself."}, "notes": ["Our DFT code projects the states on free atoms' orbitals, made orthogonal by Löwdin's method, and our own script averages over energy, so counts and shares are approximate.", "A shell's centre is the mean energy of the middle 80% of its filled states, over all its element's atoms, and its marks are the means around their 10% and 90% points. Its count includes its share of the bonds, so a formally empty shell has one too.", "What a shell has below the lowest energy that is counted, as in the 2s bands of N, O and F, is left out, so its count can be short.", "Energies are from the valence-band top, and states are counted down to −12 eV, or −17 for Ba 5p. A shell may have gaps between its marks, so its centre is a mean and needn't be a level. Weight in a distant band can pull a mark far out, and the centre too.", "The U lowers the filled states of the shell that it acts on and raises the empty ones, so these figures depend on its size.", "The shares of the highest filled and the lowest empty state are means over any states that are degenerate with them. Those within 0.3 eV can differ, since a flatter band nearby can outweigh that state.", "The empty d shell of Ba is projected on for the shares, and not for the counts.", "The d shell of Ba is wide enough to take in part of the neighbours' states, so its weight in the filled states can be too high.", "These states are calculated without spin–orbit coupling, which would split Ba 5p.", "The remaining notes are on the crystal's structure and ground state.", "In our tests on oxides of divalent Mn or Ni, the gap in r²SCAN with a U was mostly too narrow, by up to 1.8 eV.", "r²SCAN+U can choose the wrong magnetic order, or give one to a crystal that really has none."], "caution": "Some of these results are doubtful; see the notes after them.", "structure": {"cell": {"a": 8.294, "b": 8.668, "c": 6.524, "beta": 92.74}, "sites": [["Ba", "4e", 0.1493, 0.0804, 0.224], ["Mn", "4e", 0.4681, 0.6882, 0.4702], ["B", "4e", 0.1792, 0.7171, 0.146], ["B", "4e", 0.2955, 0.0509, 0.6985], ["O", "4e", 0.0455, 0.7019, 0.594], ["O", "4e", 0.1737, 0.5538, 0.1233], ["O", "4e", 0.3232, 0.7183, 0.7188], ["O", "4e", 0.3305, 0.1693, 0.5724], ["O", "4e", 0.3608, 0.0299, 0.8906]], "relaxed_in": "r²SCAN+U (U = 1.7 eV on Mn)", "starting_structure": "a calculated one from the Materials Cloud three-dimensional crystals database, as copied in the data set Massive Atomic Diversity"}, "values": {"filled_shells": {"Ba 5p": {"electrons_per_atom": 5.9, "centre_eV": -11.7, "lower_mark_eV": -11.9, "upper_mark_eV": -10.5}, "Mn 3d": {"electrons_per_atom": 5.2, "centre_eV": -2.57, "lower_mark_eV": -5.3, "upper_mark_eV": -0.7}, "B 2p": {"electrons_per_atom": 1.1, "centre_eV": -5.89, "lower_mark_eV": -8.6, "upper_mark_eV": -3.5}, "O 2p": {"electrons_per_atom": 5.1, "centre_eV": -4.16, "lower_mark_eV": -7.5, "upper_mark_eV": -1.9}}, "shares_within_0.3_eV_of_the_valence_band_top_percent": {"Mn 3d": 49, "O 2p": 45, "B 2p": 1, "Ba 5d": 1, "the rest": 3}, "shares_within_0.3_eV_of_the_conduction_band_bottom_percent": {"Mn 3d": 9, "Ba 5d": 7, "O 2p": 6, "B 2p": 2, "the rest": 76}, "shares_of_the_highest_filled_state_percent": {"Mn 3d": 49, "O 2p": 46, "B 2p": 1, "the rest": 3}, "shares_of_the_lowest_empty_state_percent": {"Mn 3d": 7, "Ba 5d": 5, "O 2p": 4, "B 2p": 1, "the rest": 83}}, "ground_state": {"method": "r²SCAN+U", "program": "our DFT code", "energy_above_hull_meV_per_atom": 0, "magnetic_order": "antiferromagnetic"}, "notes_on_the_results": {"notes": ["The highest energy at which Ba 5p holds most of the states is −11.41 eV, and the next band begins 2.25 eV above that.", "The rest of the states lies in shells that aren't named, such as most elements' outer s, or in no orbital, as between the atoms. At the conduction-band bottom it is so large that the named shells are a poor description. Most metals' empty p shells aren't projected on, so their neighbours' counts and shares take in part of that weight."]}, "run_times": {"this_property": ["Our DFT code, r²SCAN+U single point with density of states, 2 runs (36 atoms, 36 k-points, 441-point k-mesh for the density of states, spin-polarised): 3.8 to 4.7 min each on 16 vCPUs (AMD EPYC).", "Of these, the runs added for the analysis of the shells (methods run: r²SCAN+U) used 61 vCPU-minutes.", "Of these, the runs added for the analysis of the band edges (methods run: r²SCAN+U) used 75 vCPU-minutes.", "A calculation may also rest on runs that weren't added for it."]}}